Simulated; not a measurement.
{"material": "amorphous Al₀.₇Mg₀.₃O₁.₃₅ on GaSb", "family": "amorphous insulators on silicon, germanium and other cubic channels", "design": {"channel": "GaSb", "host": "Al", "guest": "Mg", "share": 0.3, "nitrogen": 0}, "what": "one cell of amorphous Al₀.₇Mg₀.₃O₁.₃₅", "formula": "Al38Mg16O73", "method": "Quenched from the melt with the learned potential PET-MAD, which also gave the vibrations, and relaxed with its cell in r²SCAN (our DFT code). The gap with vibrations is from one snapshot, so its difference from the gap at rest is noisy. A gap is at Γ. It passes over one filled level for every 20 anions, and up to as many empty ones that are spread over fewer than ten atoms. Our DFT code is version 0.2.0, and VASP is version 6.6.1, in our patched build r10. PET-MAD gives forces in two ways, as the gradient of its energy and by a quicker direct prediction, which needn't agree with it. This cell was quenched with the gradient, and the glasses in the method's own check against measurements with the direct forces. The optical permittivity is from r²SCAN in VASP.", "check_against_measurements": {"summary": "This method failed its check, against internal photoemission from one group on 12 channels and photoemission from seven groups on silicon. Between channels, a change in the insulator's conduction edge over the channel's valence edge was 0.68 eV off (root mean square), where 0.5 was allowed and predicting no change gives 0.70. A change of insulator was 0.69 eV off for electrons, against 0.64, and 0.87 for holes, against 0.92. Without silica, both were about twice as far off as predicting no change. Against internal photoemission, the conduction edges of insulators other than silica lay 0.5 eV too low on silicon, on average, and 0.5 eV too high on germanium. Barriers for holes were 0.7 eV too high on average, and Al₂O₃'s and HfO₂'s on silicon 0.9 to 2.3 eV too high. Nine of the alloy channels weren't compared, SiGe among them. The channel's gap, which the barrier for electrons subtracts, is unchecked, as are the density, the permittivity and the bonds.", "properties": {}}, "caveats": ["By our own rule, a cell is partly crystallised if its cations' strongest Bragg peak is over half a perfect crystal's. Glassy ones have 0.15 to 0.4 of it, and some lie between.", "The hybrid's gaps of these glasses can miss those of real films by about 2 eV either way. Silica's is 9.9 eV against a measured 8.9 (Afanas'ev and Stesmans, 2000)."], "quench_ps": 14.1, "partly_crystallised": false, "density_g_cm3": 2.921, "optical_permittivity_zz": 2.696, "gap_ev": {"r2scan": 4.053, "hse06": 5.109, "dielectric_dependent_pbe0": 7.038, "dielectric_dependent_pbe0_with_vibrations": 6.718}, "cations": {"Al": {"anions_around": 4.342, "median_bond_angstrom": 1.786}, "Mg": {"anions_around": 4.812, "median_bond_angstrom": 2.04}}, "largest_force_left_ev_angstrom": 0.024, "structure_from_learned_potential": {"lattice_angstrom": [[11.386, 0.0, 0.0], [0.0, 11.386, 0.0], [0.0, 0.0, 11.386]], "sites_fractional": [["Al", 0.7308, 0.926, 0.333], ["Mg", 0.3936, 0.2808, 0.6645], ["Al", 0.8446, 0.8936, 0.5451], ["O", 0.4469, 0.0115, 0.395], ["O", 0.7693, 0.5818, 0.3226], ["O", 0.431, 0.5413, 0.8419], ["Al", 0.7877, 0.2082, 0.4876], ["O", 0.2197, 0.8973, 0.6743], ["O", 0.1474, 0.4335, 0.3736], ["O", 0.1199, 0.8257, 0.1741], ["Mg", 0.8833, 0.397, 0.6256], ["Al", 0.7566, 0.9461, 0.8096], ["O", 0.3867, 0.9843, 0.8559], ["O", 0.2316, 0.6325, 0.2198], ["Al", 0.2656, 0.2491, 0.172], ["Al", 0.5652, 0.4731, 0.8008], ["Al", 0.3225, 0.5266, 0.1485], ["O", 0.0245, 0.6442, 0.3465], ["Mg", 0.1392, 0.3147, 0.7702], ["O", 0.7015, 0.6102, 0.0237], ["Mg", 0.584, 0.3828, 0.5328], ["Al", 0.1554, 0.5898, 0.4163], ["O", 0.4976, 0.9992, 0.1009], ["Al", 0.1527, 0.8063, 0.7817], ["O", 0.8916, 0.1965, 0.0806], ["O", 0.5763, 0.4043, 0.9417], ["O", 0.8227, 0.8182, 0.3892], ["O", 0.2805, 0.7216, 0.8275], ["Mg", 0.1103, 0.0074, 0.198], ["O", 0.6551, 0.0571, 0.7401], ["O", 0.177, 0.983, 0.4139], ["Al", 0.3833, 0.6696, 0.4715], ["O", 0.0617, 0.5272, 0.1256], ["Mg", 0.6048, 0.587, 0.3876], ["O", 0.0993, 0.6856, 0.6947], ["Al", 0.0035, 0.5651, 0.7445], ["O", 0.6386, 0.2109, 0.5426], ["O", 0.4893, 0.2329, 0.2592], ["O", 0.114, 0.2886, 0.1716], ["O", 0.6582, 0.5954, 0.7838], ["O", 0.6566, 0.9543, 0.4699], ["Al", 0.6024, 0.2521, 0.9435], ["Al", 0.0218, 0.0367, 0.4509], ["O", 0.9939, 0.8877, 0.5071], ["O", 0.9063, 0.4169, 0.2433], ["Mg", 0.6665, 0.9764, 0.1018], ["Al", 0.5955, 0.5037, 0.0603], ["Al", 0.7839, 0.4181, 0.3398], ["O", 0.3504, 0.2005, 0.0465], ["Al", 0.4937, 0.8775, 0.3277], ["Al", 0.097, 0.4971, 0.9739], ["Mg", 0.4393, 0.3892, 0.3394], ["O", 0.7633, 0.2327, 0.3055], ["O", 0.0992, 0.0852, 0.043], ["Mg", 0.932, 0.1016, 0.679], ["Mg", 0.1541, 0.8448, 0.52], ["O", 0.0785, 0.3439, 0.9464], ["O", 0.6827, 0.4204, 0.1548], ["Al", 0.6835, 0.2143, 0.7093], ["O", 0.2031, 0.4956, 0.7897], ["O", 0.6172, 0.2008, 0.0881], ["Al", 0.6337, 0.288, 0.2295], ["Al", 0.0838, 0.036, 0.8977], ["O", 0.0135, 0.4145, 0.7196], ["O", 0.8553, 0.948, 0.6937], ["O", 0.8555, 0.0651, 0.4765], ["Al", 0.5969, 0.8399, 0.5565], ["Al", 0.8674, 0.1396, 0.2312], ["O", 0.323, 0.3881, 0.2113], ["Al", 0.0578, 0.4153, 0.2433], ["Al", 0.4719, 0.1434, 0.1327], ["O", 0.9561, 0.1159, 0.8553], ["O", 0.756, 0.0119, 0.954], ["O", 0.2215, 0.2776, 0.6196], ["O", 0.7742, 0.7997, 0.8735], ["Mg", 0.5337, 0.0805, 0.518], ["O", 0.3741, 0.6736, 0.6259], ["Mg", 0.222, 0.0871, 0.647], ["O", 0.3288, 0.3027, 0.8315], ["Al", 0.3912, 0.668, 0.9415], ["Al", 0.2451, 0.6089, 0.69], ["O", 0.4578, 0.57, 0.0837], ["Mg", 0.9329, 0.7612, 0.9471], ["Mg", 0.8225, 0.5432, 0.1387], ["O", 0.5146, 0.9009, 0.6676], ["O", 0.5083, 0.7691, 0.4458], ["Al", 0.8319, 0.1458, 0.9429], ["O", 0.5018, 0.1646, 0.8684], ["Al", 0.239, 0.3829, 0.5119], ["Al", 0.3166, 0.4451, 0.8769], ["O", 0.6371, 0.5467, 0.5518], ["Al", 0.3414, 0.1526, 0.8927], ["O", 0.4318, 0.5654, 0.3679], ["Al", 0.0656, 0.6754, 0.1929], ["O", 0.333, 0.7697, 0.0456], ["O", 0.9985, 0.0917, 0.2978], ["O", 0.2387, 0.7194, 0.4373], ["O", 0.0656, 0.1079, 0.5812], ["Al", 0.4981, 0.0376, 0.7581], ["O", 0.2679, 0.1083, 0.2353], ["O", 0.0618, 0.8792, 0.8837], ["Al", 0.7291, 0.6247, 0.6443], ["O", 0.782, 0.0142, 0.2191], ["O", 0.826, 0.2325, 0.6508], ["O", 0.3499, 0.8687, 0.2695], ["O", 0.7286, 0.7745, 0.6011], ["Al", 0.0422, 0.2313, 0.0457], ["O", 0.8703, 0.5739, 0.6629], ["O", 0.1964, 0.1177, 0.8261], ["O", 0.6199, 0.8613, 0.2453], ["Al", 0.8758, 0.6948, 0.3191], ["O", 0.0027, 0.6027, 0.9018], ["O", 0.3976, 0.3606, 0.5033], ["Al", 0.6628, 0.6983, 0.9028], ["O", 0.9104, 0.701, 0.1601], ["Mg", 0.4335, 0.8946, 0.9903], ["O", 0.4153, 0.1131, 0.6462], ["O", 0.2066, 0.5286, 0.5548], ["Al", 0.2674, 0.7796, 0.1801], ["O", 0.7349, 0.2403, 0.8661], ["O", 0.5738, 0.3478, 0.7089], ["Mg", 0.3762, 0.8249, 0.7213], ["Al", 0.3058, 0.0074, 0.3413], ["O", 0.5208, 0.759, 0.9149], ["O", 0.2566, 0.5114, 0.0043], ["O", 0.6194, 0.3995, 0.3599], ["O", 0.8334, 0.3603, 0.4721]]}, "structure_after_r2scan": {"lattice_angstrom": [[11.676, 0.241, -0.09], [0.241, 11.043, 0.111], [-0.09, 0.111, 11.393]], "sites_fractional": [["Al", 0.7241, 0.9222, 0.3371], ["Mg", 0.3912, 0.2828, 0.6673], ["Al", 0.8518, 0.8903, 0.5559], ["O", 0.4242, 0.0065, 0.4092], ["O", 0.7728, 0.5814, 0.3339], ["O", 0.4235, 0.5378, 0.8446], ["Al", 0.7868, 0.2072, 0.4946], ["O", 0.2344, 0.8987, 0.6677], ["O", 0.1529, 0.4249, 0.3635], ["O", 0.1229, 0.8242, 0.1784], ["Mg", 0.8764, 0.4036, 0.6237], ["Al", 0.7484, 0.9483, 0.8105], ["O", 0.3895, 0.9881, 0.8583], ["O", 0.245, 0.6162, 0.2341], ["Al", 0.2594, 0.2417, 0.1685], ["Al", 0.5587, 0.4775, 0.8016], ["Al", 0.3197, 0.5145, 0.1407], ["O", 0.0331, 0.6465, 0.3472], ["Mg", 0.1395, 0.3093, 0.7635], ["O", 0.6894, 0.6179, 0.0308], ["Mg", 0.5825, 0.3921, 0.5337], ["Al", 0.1786, 0.591, 0.3903], ["O", 0.5119, 0.9941, 0.1018], ["Al", 0.168, 0.8109, 0.7758], ["O", 0.8905, 0.1947, 0.0813], ["O", 0.5855, 0.4094, 0.9413], ["O", 0.8224, 0.8201, 0.4058], ["O", 0.2852, 0.7241, 0.833], ["Mg", 0.1049, 0.009, 0.2062], ["O", 0.6544, 0.0565, 0.7371], ["O", 0.1642, 0.9714, 0.4097], ["Al", 0.3918, 0.673, 0.4758], ["O", 0.0585, 0.5448, 0.1252], ["Mg", 0.613, 0.595, 0.3946], ["O", 0.1116, 0.6944, 0.68], ["Al", 0.0222, 0.5631, 0.732], ["O", 0.6401, 0.217, 0.5428], ["O", 0.5061, 0.2116, 0.2779], ["O", 0.1131, 0.2956, 0.1623], ["O", 0.6509, 0.5982, 0.7831], ["O", 0.6335, 0.97, 0.453], ["Al", 0.6019, 0.2511, 0.9421], ["Al", 0.0189, 0.0299, 0.4573], ["O", 0.9966, 0.8787, 0.521], ["O", 0.9069, 0.4217, 0.2386], ["Mg", 0.6752, 0.9506, 0.1012], ["Al", 0.5947, 0.5032, 0.0639], ["Al", 0.7873, 0.4125, 0.3356], ["O", 0.3521, 0.1874, 0.053], ["Al", 0.4957, 0.8829, 0.3349], ["Al", 0.0878, 0.5067, 0.9765], ["Mg", 0.4447, 0.3877, 0.3394], ["O", 0.7667, 0.2321, 0.3065], ["O", 0.099, 0.0856, 0.045], ["Mg", 0.9333, 0.0993, 0.6839], ["Mg", 0.1547, 0.8337, 0.5256], ["O", 0.0645, 0.3536, 0.9417], ["O", 0.6846, 0.424, 0.1641], ["Al", 0.6792, 0.2166, 0.7075], ["O", 0.2014, 0.4966, 0.7727], ["O", 0.6099, 0.213, 0.0915], ["Al", 0.6352, 0.2868, 0.2364], ["Al", 0.0876, 0.0406, 0.8981], ["O", 0.0188, 0.4125, 0.6946], ["O", 0.8674, 0.9329, 0.7155], ["O", 0.851, 0.0556, 0.4966], ["Al", 0.5944, 0.8598, 0.558], ["Al", 0.8619, 0.1338, 0.2292], ["O", 0.3326, 0.3728, 0.2082], ["Al", 0.0543, 0.421, 0.2406], ["Al", 0.4819, 0.1414, 0.1376], ["O", 0.9576, 0.1233, 0.8594], ["O", 0.7611, 0.0081, 0.9562], ["O", 0.2245, 0.2716, 0.6152], ["O", 0.759, 0.7964, 0.8631], ["Mg", 0.5092, 0.1278, 0.4819], ["O", 0.3789, 0.6657, 0.6291], ["Mg", 0.2233, 0.0855, 0.6452], ["O", 0.3239, 0.3013, 0.8326], ["Al", 0.3898, 0.6673, 0.9459], ["Al", 0.2483, 0.6039, 0.6699], ["O", 0.4514, 0.5583, 0.081], ["Mg", 0.9295, 0.7802, 0.8365], ["Mg", 0.81, 0.5615, 0.1486], ["O", 0.5209, 0.8916, 0.6836], ["O", 0.5123, 0.7713, 0.4567], ["Al", 0.8333, 0.1439, 0.9438], ["O", 0.5029, 0.166, 0.8686], ["Al", 0.2393, 0.3713, 0.4987], ["Al", 0.3072, 0.4485, 0.8721], ["O", 0.6605, 0.5448, 0.5568], ["Al", 0.3444, 0.1487, 0.8951], ["O", 0.4466, 0.5611, 0.3848], ["Al", 0.0424, 0.6929, 0.1909], ["O", 0.3298, 0.7658, 0.0531], ["O", 0.9868, 0.0857, 0.3047], ["O", 0.2505, 0.7238, 0.4335], ["O", 0.0631, 0.1046, 0.585], ["Al", 0.4995, 0.0372, 0.7552], ["O", 0.2522, 0.1053, 0.2434], ["O", 0.0688, 0.8859, 0.8638], ["Al", 0.7323, 0.6359, 0.653], ["O", 0.7755, 0.0094, 0.2214], ["O", 0.8204, 0.2348, 0.6567], ["O", 0.3554, 0.8639, 0.2678], ["O", 0.727, 0.7911, 0.6047], ["Al", 0.0352, 0.2359, 0.0423], ["O", 0.8775, 0.5998, 0.677], ["O", 0.1962, 0.1215, 0.8278], ["O", 0.6198, 0.847, 0.2544], ["Al", 0.8785, 0.6918, 0.3381], ["O", 0.0125, 0.6139, 0.8825], ["O", 0.3972, 0.3381, 0.4943], ["Al", 0.6535, 0.7, 0.9026], ["O", 0.8928, 0.7143, 0.1828], ["Mg", 0.4285, 0.895, 0.0007], ["O", 0.4215, 0.1149, 0.6413], ["O", 0.2208, 0.5249, 0.5365], ["Al", 0.2681, 0.7699, 0.1893], ["O", 0.7305, 0.2372, 0.8658], ["O", 0.5651, 0.3522, 0.708], ["Mg", 0.3861, 0.8173, 0.7283], ["Al", 0.293, 0.9943, 0.3453], ["O", 0.5122, 0.7581, 0.9176], ["O", 0.2455, 0.5058, 0.0016], ["O", 0.621, 0.3982, 0.3627], ["O", 0.8418, 0.3545, 0.4691]]}, "run_times": ["r²SCAN and HSE06 on the channel's crystal in our DFT code (8 atoms): 64 s on 16 vCPUs (AMD EPYC).", "melt and quench of the insulator on the channel with PET-MAD, 10 runs (288 atoms): 866 to 2,105 s each on 16 vCPUs (AMD EPYC, Intel Xeon).", "r²SCAN relaxation of the stack in our DFT code, 10 runs (288 atoms): 220 to 825 s each on 16 vCPUs (AMD EPYC, Intel Xeon).", "melt, quench and vibrations of the glass with PET-MAD, on its energy's gradient, 6 runs (127 atoms): 3,859 to 5,765 s each on 4 vCPUs (AMD EPYC).", "r²SCAN relaxation of the glass in our DFT code, 6 runs (127 atoms): 131 to 364 s each on 16 vCPUs (AMD EPYC, Intel Xeon).", "levels of the glass in our DFT code, once with HSE06 and twice with dielectric-dependent PBE0, 6 runs (127 atoms): 166 to 451 s each on 16 vCPUs (AMD EPYC, Intel Xeon)."]}